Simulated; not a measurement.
{"formula": "PbMnCr2O8", "space_group": "C2/m", "property": "orbital make-up of the electronic states", "method": {"name": "r²SCAN+U (U = 1.7 eV on Mn and 1 eV on Cr), with Löwdin's projections of the states", "program": "our DFT code", "known_error": "In our tests on eleven compounds of Cr to Ni, VASP's U, which acts on other orbitals than our DFT code's, gave the d states 1 to 9 points more of the valence edge, in one made the lowest empty state another band's, and moved the d states' centre up by up to 0.4 eV and the anion's p down by up to 0.6 in the five where those were compared, while another choice of orbitals often changes a share by 10 to 60% of itself."}, "notes": ["Our DFT code projects the states on free atoms' orbitals, made orthogonal by Löwdin's method, and our own script averages over energy, so counts and shares are approximate.", "A shell's centre is the mean energy of the middle 80% of its filled states, over all its element's atoms, and its marks are the means around their 10% and 90% points. Its count includes its share of the bonds, so a formally empty shell has one too.", "What a shell has below the lowest energy that is counted, as in the 2s bands of N, O and F, is left out, so its count can be short.", "Energies are from the valence-band top, and states are counted down to −12 eV, or −17 for Pb 6s. A shell may have gaps between its marks, so its centre is a mean and needn't be a level. Weight in a distant band can pull a mark far out, and the centre too.", "The U lowers the filled states of the shell that it acts on and raises the empty ones, so these figures depend on its size.", "The shares of the highest filled and the lowest empty state are means over any states that are degenerate with them. Those within 0.3 eV can differ, since a flatter band nearby can outweigh that state.", "The rest of the states lies in shells that aren't named, such as most elements' outer s, or in no orbital, as between the atoms. Most metals' empty p shells aren't projected on, so their neighbours' counts and shares take in part of that weight.", "These states are calculated without spin–orbit coupling, which would split Pb 6p.", "The remaining notes are on the crystal's structure and ground state.", "In our tests on oxides, the gap in r²SCAN with a U missed measured ones by 0.5 eV on average, and was about as often too wide as too narrow.", "r²SCAN+U can choose the wrong magnetic order, or give one to a crystal that really has none."], "structure": {"cell": {"a": 8.597, "b": 5.638, "c": 7.299, "beta": 92.15}, "sites": [["Pb", "2a", 0, 0, 0], ["Mn", "2c", 0, 0, 0.5], ["Cr", "4i", 0.3677, 0, 0.7276], ["O", "4i", 0.2372, 0, 0.5617], ["O", "4i", 0.2875, 0, 0.9262], ["O", "8j", 0.0239, 0.2551, 0.287]], "relaxed_in": "r²SCAN+U (U = 1.7 eV on Mn and 1 eV on Cr)", "starting_structure": "a calculated one from the Alexandria database"}, "values": {"filled_shells": {"Pb 6s": {"electrons_per_atom": 1.9, "centre_eV": -5.99, "lower_mark_eV": -7.7, "upper_mark_eV": -1.2}, "Pb 6p": {"electrons_per_atom": 0.7, "centre_eV": -4.33, "lower_mark_eV": -5.6, "upper_mark_eV": -2.1}, "Mn 3d": {"electrons_per_atom": 5.1, "centre_eV": -2.34, "lower_mark_eV": -5.2, "upper_mark_eV": -0.1}, "Cr 3d": {"electrons_per_atom": 3.9, "centre_eV": -4.81, "lower_mark_eV": -5.7, "upper_mark_eV": -2.9}, "O 2p": {"electrons_per_atom": 4.7, "centre_eV": -3.48, "lower_mark_eV": -5.5, "upper_mark_eV": -1.6}}, "shares_within_0.3_eV_of_the_valence_band_top_percent": {"Mn 3d": 49, "O 2p": 35, "Cr 3d": 9, "Pb 6p": 1, "the rest": 5}, "shares_within_0.3_eV_of_the_conduction_band_bottom_percent": {"Cr 3d": 55, "O 2p": 30, "Pb 6p": 8, "Mn 3d": 2, "the rest": 5}, "shares_of_the_highest_filled_state_percent": {"Mn 3d": 51, "O 2p": 34, "Cr 3d": 9, "the rest": 6}, "shares_of_the_lowest_empty_state_percent": {"Cr 3d": 58, "O 2p": 26, "Pb 6p": 10, "the rest": 6}}, "ground_state": {"method": "r²SCAN+U", "program": "our DFT code", "energy_above_hull_meV_per_atom": 44, "magnetic_order": "antiferromagnetic"}, "run_times": {"this_property": ["Our DFT code, r²SCAN+U single point with density of states (24 atoms, 60 k-points, 560-point k-mesh for the density of states, spin-polarised): 58 s on 16 vCPUs (AMD EPYC)."]}}